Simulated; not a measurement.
{"formula": "Co8Pd", "space_group": "I4/mmm", "property": "magnetic ground state among collinear orders", "method": {"name": "r²SCAN", "program": "dft", "known_error": "On metals of V to Ni other than oxides and halides in our tests, it told rightly whether a magnet has a net moment or is an antiferromagnet in 82 of 96, made strong magnets' net moments 14% too large on average, and gave moments to 13 of 22 that have no magnetic order. Its competing phases and elements may have used one too. Put on one zero, their energies agreed within 0.13 meV per atom in nine of ten, but about one magnetic run in fifty ended in another state."}, "notes": ["The moments are spins alone, and a site's is that within a sphere whose radius is about 0.4 of its atom's shortest bond.", "A label such as Co1 counts that element's sites, in the structure's order.", "Moments that are too large can reverse the polarisation's sign, as they do in iron.", "r²SCAN puts the magnetic metals Cr, Fe and Co too low in energy beside many of their compounds, so one that has been made can seem unstable, most of all where that element is among its competing phases.", "In our tests r²SCAN made most magnetic metals' net moments too large, a few by over half. A weak moment can be several times too large, and even a large one may not be real."], "caution": "Some of these results are doubtful; see the notes after them.", "values": {"magnetic_order": "ferromagnetic", "kind_of_order_is_decided_in_this_method": true, "net_moment_μB_per_formula_unit": 15.34, "magnetisation_T": 1.75, "site_moments_μB": {"Co1": 2.0, "Co2": 1.99, "Pd": 0.31}, "spin_polarisation_at_fermi_level_percent": -58, "list_of_orders": [{"order": "parallel spins", "energy_meV_per_magnetic_atom": 0}, {"order": "spins opposed in none of the Co1–Co1 pairs at 2.43 Å, none of the Co2–Co2 pairs at 2.46 Å and half of the Co1–Co2 pairs at 2.49 Å", "energy_meV_per_magnetic_atom": 222}, {"order": "spins opposed in half of the Co1–Co1 pairs at 2.43 Å, none of the Co2–Co2 pairs at 2.46 Å and none of the Co1–Co2 pairs at 2.49 Å", "energy_meV_per_magnetic_atom": 232}, {"order": "spins opposed in all of the Co1–Co1 pairs at 2.43 Å, none of the Co2–Co2 pairs at 2.46 Å and half of the Co1–Co2 pairs at 2.49 Å", "energy_meV_per_magnetic_atom": 277}]}, "structure": {"cell": {"a": 7.598, "c": 3.545}, "sites": [["Co", "8h", 0.3275, 0.3275, 0], ["Co", "8i", 0.3382, 0, 0], ["Pd", "2a", 0, 0, 0]], "relaxed_in": "r²SCAN", "starting_structure": "a calculated one from the Alexandria database"}, "ground_state": {"method": "r²SCAN", "program": "dft", "energy_above_hull_meV_per_atom": 42}, "notes_on_the_results": {"notes": ["By their coarse meshes of k-points, the list's energies can be several meV off.", "The polarisation is averaged over about 0.1 eV, and is negative since it favours the minority spin.", "This is the lowest state found from 12 collinear starts. The list's distances and energies, per Co, are from rougher runs with fewer k-points, on the structure relaxed from parallel spins. An order that turns over less often, as with two layers up and two down, lies closer to parallel spins, at +199 meV per Co with the full k-points, but isn't counted as the best other state. The list leaves out further states, from +266 up."]}}